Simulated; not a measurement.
{"formula": "ScAlO3", "space_group": "P2_1/m", "property": "phonon spectrum", "method": {"name": "harmonic phonons by finite displacements in r²SCAN", "program": "The DFT code for the forces and phonopy 4.13 for the interpolation, with our own scripts for the force constants and sums", "known_error": "In our tests of r²SCAN on insulators without moments, the highest optical frequency at Γ, without any longitudinal shift, was typically 1.3% from the measured one (91 crystals) and the entropy at 298 K 1.2% (62), with nine in ten within about 6 and 4%, but one soft polar mode was 30% too low."}, "notes": ["The force constants are from frozen waves at 12 distinct wavevectors, on a superlattice that is at least 10 Å across.", "The LO–TO splitting is from Born charges and ε∞ found by perturbation theory with r²SCAN.", "The optical frequencies at Γ are without the shift of the longitudinal modes.", "The sums over the modes are given whether or not the crystal survives to each temperature, and leave out anharmonicity and thermal expansion.", "An instability between the calculated wavevectors could be missed, as could a weak one to a uniform strain.", "The Debye temperature is that of a Debye spectrum with the same mean frequency, and can lie far from the usual one, which rests on the sound waves.", "The dispersion's lines are in the reciprocal axes of the conventional cell, and run from Γ up to the wave that doubles the primitive cell. A point with * is interpolated, which is least sure for the lowest branches, and can make a real mode imaginary. At ζ = 0 the longitudinal modes have their shift for that direction.", "Wavevectors q are in the reciprocal axes of the conventional cell.", "The remaining notes are on the crystal's structure and ground state.", "The gap in r²SCAN is typically 20 to 30% too narrow, by our tests."], "structure": {"cell": {"a": 5.157, "b": 3.236, "c": 7.434, "beta": 107.38}, "sites": [["Sc", "2e", 0.0477, 0.25, 0.3257], ["Al", "2e", 0.475, 0.25, 0.8347], ["O", "2e", 0.1943, 0.25, 0.6122], ["O", "2e", 0.6507, 0.25, 0.1063], ["O", "2e", 0.7651, 0.25, 0.7575]], "relaxed_in": "r²SCAN", "starting_structure": "a calculated one from the Alexandria database"}, "values": {"has_imaginary_modes": false, "highest_frequency_cm-1": 904, "optical_frequencies_at_gamma_cm-1": [124, 172, 230, 277, 283, 301, 323, 323, 338, 353, 381, 382, 390, 402, 421, 451, 483, 497, 536, 598, 633, 641, 704, 710, 721, 771, 812], "highest_longitudinal_frequency_at_gamma_cm-1": 904, "frequencies_at_zone_boundary_cm-1": {"q = (1/2, 0, 1/2)": [96, 107, 134, 180, 198, 233, 270, 271, 282, 312, 327, 345, 356, 358, 372, 384, 398, 417, 439, 481, 518, 546, 633, 647, 676, 679, 710, 730, 825, 884], "q = (0, 0, 1/2)": [96, 101, 123, 127, 174, 206, 228, 272, 295, 316, 316, 368, 385, 387, 393, 402, 419, 424, 437, 460, 526, 594, 633, 651, 684, 693, 710, 767, 814, 828], "q = (1/2, 0, 0)": [136, 152, 167, 176, 196, 225, 232, 270, 270, 313, 317, 334, 360, 369, 372, 420, 420, 424, 436, 442, 546, 579, 616, 633, 639, 695, 710, 722, 859, 878], "q = (1/2, 1/2, 1/2)": [181, 181, 220, 220, 230, 230, 283, 283, 326, 326, 346, 346, 406, 406, 413, 413, 464, 464, 517, 517, 556, 556, 598, 598, 633, 633, 743, 743, 763, 763], "q = (1/2, 1/2, 0)": [184, 184, 231, 231, 232, 232, 292, 292, 310, 310, 352, 352, 409, 409, 425, 425, 479, 479, 495, 495, 518, 518, 582, 582, 670, 670, 741, 741, 765, 765], "q = (0, 1/2, 1/2)": [201, 201, 230, 230, 242, 242, 266, 266, 334, 334, 368, 368, 398, 398, 439, 439, 450, 450, 480, 480, 514, 514, 590, 590, 677, 677, 749, 749, 763, 763], "q = (0, 1/2, 0)": [214, 214, 228, 228, 234, 234, 282, 282, 326, 326, 364, 364, 372, 372, 435, 435, 450, 450, 485, 485, 549, 549, 608, 608, 655, 655, 749, 749, 758, 758]}, "dispersion_cm-1": {"(ζ, 0, 0)": {"ζ = 0": [0, 0, 0, 124, 172, 230, 277, 285, 301, 323, 325, 353, 358, 381, 382, 390, 402, 421, 474, 483, 536, 555, 633, 641, 648, 704, 710, 721, 812, 888], "ζ = 1/4*": [79, 83, 136, 175, 176, 218, 227, 266, 317, 318, 325, 346, 367, 372, 380, 400, 416, 430, 442, 454, 534, 593, 609, 633, 650, 700, 710, 717, 835, 887], "ζ = 1/2": [136, 152, 167, 176, 196, 225, 232, 270, 270, 313, 317, 334, 360, 369, 372, 420, 420, 424, 436, 442, 546, 579, 616, 633, 639, 695, 710, 722, 859, 878]}, "(0, ζ, 0)": {"ζ = 0": [0, 0, 0, 124, 172, 241, 277, 283, 301, 323, 323, 338, 353, 381, 386, 402, 421, 451, 483, 497, 536, 540, 598, 641, 704, 710, 721, 771, 799, 812], "ζ = 1/4": [117, 143, 170, 219, 229, 262, 277, 281, 289, 317, 342, 363, 369, 390, 404, 413, 455, 463, 480, 484, 524, 533, 570, 640, 658, 690, 753, 755, 767, 810], "ζ = 1/2": [214, 214, 228, 228, 234, 234, 282, 282, 326, 326, 364, 364, 372, 372, 435, 435, 450, 450, 485, 485, 549, 549, 608, 608, 655, 655, 749, 749, 758, 758]}, "(0, 0, ζ)": {"ζ = 0": [0, 0, 0, 124, 172, 230, 277, 290, 301, 323, 323, 353, 373, 381, 382, 390, 402, 421, 453, 483, 536, 598, 633, 641, 679, 704, 710, 759, 812, 832], "ζ = 1/4*": [54, 68, 100, 123, 161, 229, 246, 291, 307, 310, 319, 348, 385, 385, 391, 402, 402, 420, 452, 470, 531, 596, 633, 646, 683, 698, 710, 763, 813, 830], "ζ = 1/2": [96, 101, 123, 127, 174, 206, 228, 272, 295, 316, 316, 368, 385, 387, 393, 402, 419, 424, 437, 460, 526, 594, 633, 651, 684, 693, 710, 767, 814, 828]}}, "density_of_states": {"bin_width_cm-1": 50, "percent_of_modes": [0, 1, 3, 7, 8, 9, 8, 10, 12, 7, 6, 5, 3, 6, 5, 5, 3, 1, 0]}, "mean_frequency_cm-1": 438, "mean_frequency_by_element_cm-1": {"Sc": 297, "Al": 453, "O": 480}, "debye_temperature_of_the_mean_frequency_K": 840, "widest_gap_cm-1": 0, "zero_point_energy_meV_per_atom": 81.4, "vibrational_free_energy_meV_per_atom": {"50 K": 81, "100 K": 81, "200 K": 76, "298 K": 65, "600 K": -2, "1000 K": -144}, "vibrational_entropy_J_per_K_mol_atoms": {"50 K": 0.3, "100 K": 2.0, "200 K": 7.8, "298 K": 13.7, "600 K": 27.9, "1000 K": 39.8}, "isochoric_heat_capacity_J_per_K_mol_atoms": {"50 K": 0.9, "100 K": 4.7, "200 K": 12.5, "298 K": 17.2, "600 K": 22.5, "1000 K": 24.0}, "isochoric_specific_heat_at_298_K_J_per_g_K": 0.719, "mean_on_site_force_constant_N_per_m": {"Sc": 279, "Al": 382, "O": 253}, "rms_displacement_along_one_axis_at_298_K_Å": {"Sc": 0.062, "Al": 0.061, "O": 0.072}, "rms_displacement_along_one_axis_at_0_K_Å": {"Sc": 0.039, "Al": 0.042, "O": 0.053}, "rms_displacement_by_axis_at_298_K_Å": {"Sc": {"a": 0.065, "b": 0.059, "c": 0.063}, "Al": {"a": 0.06, "b": 0.059, "c": 0.062}, "O": {"a": 0.073, "b": 0.068, "c": 0.074}}}, "ground_state": {"method": "r²SCAN", "program": "dft", "energy_above_hull_meV_per_atom": 31, "magnetic_order": "none"}, "notes_on_the_results": {"notes": ["The zone's boundary is listed only where a wave doubles the cell. The softest mode there has 47% of its kinetic energy on Sc, 31% on O and 22% on Al.", "The spectrum has no gap wider than 6 cm⁻¹.", "The remaining notes are on the crystal's structure and ground state.", "Another structure of this formula, a measured one (COD 1544886) in space group Pnma, lies 17 meV per atom below the crystal."]}, "run_times": {"this_property": ["r²SCAN single point, 83 runs: from 9 s (10 atoms, 96 k-points) to 31 s (20 atoms, 48 k-points) on 4 vCPUs (AMD EPYC), summing to 31 min.", "r²SCAN single point, 32 runs (40 atoms, 24 k-points): 13 to 21 s each on 16 vCPUs (AMD EPYC), summing to 8.6 min.", "r²SCAN DFPT permittivity and Born charges with their ground state (10 atoms, 80 k-points, further k-points of its own for the field's response): 7 s on 16 vCPUs (AMD EPYC).", "phonopy, phonon spectrum and thermal properties from given force constants (10 atoms): 4 s on 4 vCPUs (AMD EPYC).", "phonopy, phonon density of states from given force constants (10 atoms): 3 s on 4 vCPUs (AMD EPYC).", "phonopy, phonon dispersion from given force constants (10 atoms): 2 s on 4 vCPUs (AMD EPYC).", "Together these used 4.4 vCPU-hours."]}}